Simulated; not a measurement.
{"series": "AlI3* + CuI* → AlI4* + Cu*, on the clean faces of conductors", "what_changes": "the face", "about": "These values are gathered from the members' own records, and the series may have further members that aren't given here. A pair of members is compared in the methods that have both. The methods disagree on it if two put it in opposite orders, each by more than any stated margin, and it's otherwise too close to tell if one is within that margin. Signs are counted likewise. A percentage is null where the mean size is within the margin. Agreement between methods doesn't show that they're right.", "quantities": [{"quantity": "the reaction's energy, in eV", "methods_and_checks": ["Plane-wave PAW DFT. rev-vdW-DF2 made the structures and vibrations, from starts that learned potentials proposed, and r²SCAN+rVV10, optB88-vdW and RPBE are single points on those structures. optB88-vdW is close kin to rev-vdW-DF2, so their agreement shows little, and RPBE has no dispersion, so it binds large fragments too weakly. A star marks what is adsorbed. Each fragment is alone in its cell on a clean face, where a film that grows is crowded and rough. Energies are electronic, with no zero-point energy unless they say so. Against 9 binding energies of H, O and small molecules on Ru, Rh and Ir, derived from measurements, the mean absolute error was 0.33 eV (29% of the mean size) in rev-vdW-DF2, 0.49 (43%) in r²SCAN+rVV10, 0.33 (29%) in optB88-vdW and 0.29 (25%) in RPBE. In rev-vdW-DF2, all of them were too strong. RPBE's error is mostly that of NH₃ and two alkanes, which it binds too weakly or not at all. In rev-vdW-DF2, 7 differences between them of over 0.2 eV (0.61 on average) were 25% off, and 100% had the right sign. So rev-vdW-DF2 missed our pass mark (0.2 eV and 25%, with differences under 50% off and 85% right in sign). Trends between faces are barely tested. No measured case had a halogen, a precursor or a large ligand, or was on Mo or a compound. In all 26 whole reactions that were checked against tabulated enthalpies (of metal halides, carbonyls and RuO₄), all four methods put the way from the gaseous precursor to the film too far uphill, by a mean 1.6 to 1.9 eV a molecule (47% to 57% of the mean size). Their spread doesn't show this error, and how it's shared among the steps is unknown."], "members": [{"member": "η₂-CuAl(001)", "rev-vdW-DF2": 0.39, "r²SCAN+rVV10": 0.66, "optB88-vdW": 0.34, "RPBE": 0.67}, {"member": "θ-CuAl₂(001)", "note": "Cu* moves distant atoms of the slab by up to 0.63 Å, so its energy may include a change of the face itself.", "rev-vdW-DF2": 0.25, "r²SCAN+rVV10": 0.33, "optB88-vdW": 0.22, "RPBE": 0.65}, {"member": "θ-CuAl₂(101)", "rev-vdW-DF2": 0.8, "r²SCAN+rVV10": 1.11, "optB88-vdW": 0.75, "RPBE": 0.71}], "agreement": {"margin": 0.05, "all methods but RPBE": {"on_each_member's_sign": {"agree": 3, "disagree": 0}, "on_each_pair's_order": {"agree": 3, "disagree": 0}}, "all methods": {"on_each_member's_sign": {"agree": 3, "disagree": 0}, "on_each_pair's_order": {"agree": 1, "disagree": 0, "too_close_to_tell": 2}}, "r²SCAN+rVV10 against rev-vdW-DF2": {"on_each_member's_sign": {"agree": 3, "disagree": 0}, "on_each_pair's_order": {"agree": 3, "disagree": 0}, "mean_difference": 0.22, "mean_absolute_difference_as_percent_of_the_mean_size": 45.8, "mean_absolute_difference_in_changes_between_members_as_percent_of_their_mean_size": 41.8}, "optB88-vdW against rev-vdW-DF2": {"on_each_member's_sign": {"agree": 3, "disagree": 0}, "on_each_pair's_order": {"agree": 3, "disagree": 0}, "mean_difference": -0.0433, "mean_absolute_difference_as_percent_of_the_mean_size": 9.0, "mean_absolute_difference_in_changes_between_members_as_percent_of_their_mean_size": 3.6}, "RPBE against rev-vdW-DF2": {"on_each_member's_sign": {"agree": 3, "disagree": 0}, "on_each_pair's_order": {"agree": 1, "disagree": 0, "too_close_to_tell": 2}, "mean_difference": 0.197, "mean_absolute_difference_as_percent_of_the_mean_size": 53.5, "mean_absolute_difference_in_changes_between_members_as_percent_of_their_mean_size": 89.1}}}, {"quantity": "the barrier, as the rise from the reactants to the highest of them, the top and the products, in eV", "methods_and_checks": ["Plane-wave PAW DFT. rev-vdW-DF2 made the structures and vibrations, from starts that learned potentials proposed, and r²SCAN+rVV10, optB88-vdW and RPBE are single points on those structures. optB88-vdW is close kin to rev-vdW-DF2, so their agreement shows little, and RPBE has no dispersion, so it binds large fragments too weakly. A star marks what is adsorbed. Each fragment is alone in its cell on a clean face, where a film that grows is crowded and rough. Energies are electronic, with no zero-point energy unless they say so. Against 15 barriers of small molecules on Ru, Rh, Ir and NiAl, derived from measurements (three are those of functionals that match molecular beams, one of them RPBE), the mean absolute error was 0.41 eV (46% of the mean size) in rev-vdW-DF2, 0.50 (55%) in r²SCAN+rVV10, 0.35 (39%) in optB88-vdW and 0.16 (18%) in RPBE. On average rev-vdW-DF2 put the 7 from the gas 0.56 eV (77%) too low, the 5 splittings on the surface 0.29 eV (31%) too low and the 3 recombinations 0.28 eV (22%) too high. In rev-vdW-DF2, 29 differences between them of over 0.2 eV (0.87 on average) were 58% off, and 86% had the right sign. So rev-vdW-DF2 missed our pass mark (0.2 eV and 25%, with differences under 50% off and 85% right in sign). RPBE met it. Trends between faces are barely tested. No measured case had a halogen, a precursor or a large ligand, or was on Mo or a silicide. In all 26 whole reactions that were checked against tabulated enthalpies (of metal halides, carbonyls and RuO₄), all four methods put the way from the gaseous precursor to the film too far uphill, by a mean 1.6 to 1.9 eV a molecule (47% to 57% of the mean size). Their spread doesn't show this error, and how it's shared among the steps is unknown."], "members": [{"member": "η₂-CuAl(001)", "note": "On the lowest proposed path DFT couldn't converge this step's saddle, so the barrier is only an estimate, which may be too high or too low. Further bonds part past its top.", "r²SCAN+rVV10": 1.27, "RPBE": 1.23}, {"member": "θ-CuAl₂(001)", "note": "Further bonds part past its top. Cu* moves distant atoms of the slab by up to 0.63 Å, so its energy may include a change of the face itself.", "r²SCAN+rVV10": 1.17, "optB88-vdW": 0.93, "RPBE": 1.1}, {"member": "θ-CuAl₂(101)", "note": "Further bonds part past its top.", "rev-vdW-DF2": 0.8, "r²SCAN+rVV10": 1.11, "optB88-vdW": 0.75, "RPBE": 0.71}]}]}